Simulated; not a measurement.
{"formula": "Ga4TiO8", "space_group": "C2/m", "property": "doping limits", "method": {"name": "r²SCAN supercells of the charged native defects, at one k-point, corrected for their size, and set against HSE06's band edges", "program": "VASP 6.6.1, with our DFT code for the band edges and the permittivity, and pydefect 0.10.1 for the correction", "known_error": "Where two crystals' limits differed by 0.75 eV or more, the one with the lower value had reached the higher measured carrier density in 26 of 26 p-type pairs, mostly against three oxides, and 36 of 47 n-type ones, and in wide gaps the limits can be too hopeful by 0.7 eV or more."}, "notes": ["The limits are from vacancies of Ga, Ti and O; interstitial Ga, Ti and O; the antisites O on Ga, O on Ti, Ga on O, Ti on O, Ti on Ga and Ga on Ti. Of the sites of O, only three were calculated. Net charges are in brackets, with any spin. With its electrons paired, each is taken at its usual charges, or, if it has none, at growing charges of both signs, up to one that is too great for it, and beyond 4 only as far as its ions' full charges lead. Unpaired electrons are tried where one of those states has a level for them. A listed state needn't be the defect's stable one anywhere in the gap, and at a high charge may include carriers that the host traps beside it. The supercell has 65 atoms, and its images lie 9.5 Å apart. There, at one mean-value k-point, away from Γ, VASP relaxed 128 defect structures with PBEsol, and then, with r²SCAN, each defect's best at each charge that it held. A relaxation stops, often at its first step in the second functional, once it is predicted to gain under 4 meV more in the first or 8 meV in the second, and that gain is counted. One that runs out of steps may have up to 50 meV left. The size correction (after Kumagai and Oba) uses a static permittivity of 10 to 79 by axis.", "A limit is the Fermi level at which the first of these native defects costs nothing, and says nothing of whether a dopant dissolves or is shallow.", "The remaining notes are on the crystal's structure and ground state.", "The gap in r²SCAN is typically 20 to 30% too narrow, by our tests."], "caution": "Some of these results are doubtful; see the notes after them.", "values": {"host_band_gap_eV": 4.26, "p_type_limit_above_valence_band_eV": 2.19, "n_type_limit_below_conduction_band_eV": 0.28, "growth_for_these_limits": "the best for each doping", "are_only_lower_bounds": true}, "structure": {"cell": {"a": 12.234, "b": 3.023, "c": 9.495, "beta": 124.29}, "sites": [["Ga", "4i", 0.2402, 0, 0.6362], ["Ga", "4i", 0.4642, 0, 0.2877], ["Ti", "2a", 0, 0, 0], ["O", "4i", 0.1076, 0, 0.6891], ["O", "4i", 0.1657, 0, 0.2202], ["O", "4i", 0.3547, 0, 0.5406], ["O", "4i", 0.4428, 0, 0.0794]], "relaxed_in": "r²SCAN", "starting_structure": "a calculated one from the Materials Project"}, "ground_state": {"method": "r²SCAN", "program": "our DFT code", "energy_above_hull_meV_per_atom": 5, "magnetic_order": "none"}, "notes_on_the_results": {"notes": ["Aligned by the mean electrostatic potential, HSE06's valence-band top lies 0.79 eV below r²SCAN's, and its conduction-band bottom 0.51 eV above r²SCAN's, whose gap is 2.97 eV with the supercell's settings. HSE06 can make a gap this wide too narrow, and both limits too hopeful. In our tests the limits were up to 0.7 eV too hopeful in main-group oxides and nitrides, and the gaps fell shortest in salts, while those of titanates and a tantalate were about right. The chemical potentials are bounded by the crystal's competing phases, calculated in our DFT code with r²SCAN at 0 K, and by O₂ at 1000 K and 1 bar, with free energies from CODATA and the NIST-JANAF tables. Any lower form of its own formula is ignored. These energies put the crystal 5 meV per atom above its competing phases of other formulas, which is within the functional's error, so it is taken as level with them, which narrows the chemical potentials' range or fixes them.", "p-type limit: 2.19 eV, counted from the valence-band top into the gap. With the Fermi level there, Ti on Ga (+) costs nothing. This is with chemical potentials, counted from the elements at 0 K, of −3.57 eV for Ga, −7.78 eV for Ti and −1.10 eV for O, in equilibrium with O₂ gas at 1000 K and 1 bar, solid Ga₂O₃ from the Materials Project and solid TiO₂ from the Materials Project.", "In that growth, with the Fermi level at the valence-band top, the formation energies, in the order in which the donors would pin it, are −2.19 eV for Ti on Ga (+), −4.61 eV for interstitial Ga (3+), −2.85 eV for the O vacancy (2+), −5.56 eV for interstitial Ti (4+), −6.24 eV for Ga on O (5+), −7.33 eV for Ti on O (6+), −5.32 eV for Ti on O (5+, spin 1/2), −3.14 eV for interstitial Ti (3+, spin 1/2), −3.50 eV for Ga on O (4+, spin 1/2), −1.29 eV for interstitial Ga (2+, spin 1/2), −1.69 eV for Ga on O (3+), −2.14 eV for Ti on O (4+), 0.43 eV for Ti on O (3+, spin 1/2), 1.70 eV for Ga on O (2+, spin 1/2), 3.70 eV for O on Ga (3+), 1.71 eV for interstitial Ga (+), 4.22 eV for O on Ga (2+, spin 1/2), 4.32 eV for Ti on O (2+), 5.27 eV for Ga on O (+) and 5.63 eV for O on Ga (+). For a lower form of Ti on O (4+) and a lower form of Ti on O (6+) there is only a rough estimate from PBEsol, by which each would pin the Fermi level later. Ti on Ga (+) has 6 O at 1.84 to 2.14 Å, where Ga had 6 O at 1.92 to 2.06 Å.", "n-type limit: 0.28 eV, counted from the conduction-band bottom into the gap. With the Fermi level there, Ga on Ti (−) costs nothing. By HSE06's edges that is too near the edge to tell whether n-type doping is hindered. This is with chemical potentials, counted from the elements at 0 K, of −0.18 eV for Ga, −3.26 eV for Ti and −3.36 eV for O, in equilibrium with solid Ga₂O₃ from the Materials Project, solid TiO₂ from the Materials Project and solid GaO from our own calculations. The limit depends on how stable solid GaO really is, for which only a predicted structure was used.", "In that growth, with the Fermi level at the conduction-band bottom, the formation energies, in the order in which the acceptors would pin it, are −0.28 eV for Ga on Ti (−), 0.06 eV for the Ga vacancy (3−), 2.79 eV for the Ti vacancy (4−), 1.42 eV for interstitial O (2−), 5.94 eV for O on Ti (6−), 5.14 eV for O on Ga (5−), 7.35 eV for O on Ti (5−, spin 1/2), 6.40 eV for O on Ga (4−, spin 1/2), 7.03 eV for O on Ti (4−), 3.89 eV for the Ga vacancy (2−, spin 1/2), 6.33 eV for Ga on O (3−), 6.42 eV for O on Ga (3−), 8.73 eV for O on Ti (3−, spin 1/2), 5.99 eV for Ga on O (2−, spin 3/2), 8.15 eV for O on Ga (2−, spin 1/2), 10.56 eV for O on Ti (2−), 5.93 eV for Ga on O (−), 10.26 eV for O on Ga (−) and 12.85 eV for O on Ti (−, spin 1/2). Where a defect costs more at a greater charge, by these energies it never takes that charge with the Fermi level in the gap. For the Ti vacancy (3−) and a lower form of O on Ga (5−) there is only a rough estimate from PBEsol, by which each would pin the Fermi level later. Ga on Ti (−) has 6 O at 1.91 to 2.03 Å, where Ti had 6 O at 1.92 to 1.98 Å.", "O on Ti (2+) and O on Ti (+) are left out, since each doesn't hold that charge here, and takes electrons from the valence band or from distant atoms. Ti on O (+), Ga on Ti (3−), Ga on Ti (2−), Ti on O (2−) and Ti on O (−) are left out, since each doesn't hold that charge here, and gives electrons to the conduction band or to distant atoms. Whether a defect holds a charge was tested only in PBEsol or r²SCAN, so a state that is left out might be held with the Fermi level between r²SCAN's band edge and HSE06's. The n-type limit lies beyond r²SCAN's own band edge, so such a state could pin the Fermi level sooner. A hole or an electron in a wide orbital that is made of a band's own states is taken to move with that band's edge from r²SCAN to HSE06. The formation energies above include that change, which is 0.79 eV for the Ga vacancy (2−, spin 1/2).", "A self-trapped electron in the perfect crystal, which isn't counted here, costs nothing with the Fermi level 0.54 eV below the conduction-band bottom, so by this method it pins the Fermi level there first."]}, "run_times": {"this_property": ["Our DFT code, r²SCAN single point (13 atoms, 81 k-points): 9 s on 4 vCPUs (AMD EPYC).", "Our DFT code, HSE06 single point with band energies (13 atoms, 81 k-points, bands at 1 k-point): 51 s on 16 vCPUs (AMD EPYC).", "Our DFT code, r²SCAN single point with band energies (13 atoms, 135 k-points, bands at 4 k-points): 10 s on 4 vCPUs (AMD EPYC).", "Our DFT code, r²SCAN DFPT Γ-point phonons, permittivity and Born charges with their ground state (13 atoms, 81 k-points, further k-points of its own for the field's response): 31 s on 16 vCPUs (AMD EPYC).", "Our DFT code, r²SCAN DFPT Γ-point phonons with their ground state (13 atoms, 240 k-points): 30 s on 16 vCPUs (AMD EPYC).", "pydefect, finite-size charge corrections, 169 runs: 2 to 4 s each on 4 vCPUs (AMD EPYC), summing to 8.6 min.", "Its runs, timed or not, include those on the perfect crystal, and any on an element, but not those behind its hull of competing phases."]}}